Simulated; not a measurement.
{"formula": "AlN", "space_group": "F-43m", "property": "point defect", "of": {"defect": "P on N's site"}, "method": {"name": "HSE06 supercell at one k-point, with the atoms held where r²SCAN left them after a search in PBEsol, and corrected for its size", "program": "VASP 6.6.1, with our DFT code for the band gap and the permittivities, and pydefect 0.10.1 for the correction", "known_error": "This sort of defect wasn't checked systematically, but donors' levels deeper than 0.1 eV were 0.3 eV from measured ones on average, and anion vacancies' 0.5 eV; it binds localised holes less deeply than our study in r²SCAN, by up to 2 eV in the widest gaps."}, "notes": ["VASP then ran HSE06 on six of the defect's structures and on the perfect cell, with the atoms held. Those are the states that were stable in r²SCAN or might become so, and the hybrid hasn't tested any other charge. The valence-band top is the perfect cell's highest level, moved by r²SCAN's step from its k-point to the true top, and the gap of 4.6 eV is HSE06's by our DFT code.", "No charge more positive than +4 was calculated, though it may reach one, so a level may be missing. An electron that might trap itself beside it wasn't sought. Only the nearest neighbours are listed, so longer bonds may be left out.", "The remaining notes are on the crystal's structure and ground state.", "The gap in r²SCAN is typically 20 to 30% too narrow, by our tests."], "caution": "Some of these results are doubtful; see the notes after them.", "values": {"host_band_gap_eV": 4.55, "stable_charges": [4, 1, 0], "further_charges_may_be_stable": true, "transition_levels": [{"charges": "+4/+1", "above_valence_band_eV": 0.18, "below_conduction_band_eV": 4.37}, {"charges": "+1/0", "above_valence_band_eV": 1.0, "below_conduction_band_eV": 3.55}]}, "structure": {"cell": {"a": 4.37}, "sites": [["Al", "4a", 0, 0, 0], ["N", "4c", 0.25, 0.25, 0.25]], "relaxed_in": "r²SCAN", "starting_structure": "a calculated one from the Materials Cloud three-dimensional crystals database, as copied in the data set Massive Atomic Diversity"}, "ground_state": {"method": "r²SCAN", "program": "our DFT code", "energy_above_hull_meV_per_atom": 24, "magnetic_order": "none"}, "notes_on_the_results": {"notes": ["Charges from +4 to −2 were calculated, in a supercell of 72 atoms whose images lie 9.8 Å apart. There, at one mean-value k-point, away from Γ, VASP relaxed 22 defect structures with PBEsol, and then, with r²SCAN, the best at each charge that the defect held. A relaxation stops, often at its first step in the second functional, once it is predicted to gain under 4 meV more in the first or 8 meV in the second, and that gain is counted. One that runs out of steps may have up to 50 meV left. The size correction (after Kumagai and Oba) uses a static permittivity of 8.0.", "As the Fermi level rises through the gap, the defect's charge goes from +4 to +1, then 0. (+4/+1) lies 0.18 eV above the valence-band top and 4.37 eV below the conduction-band bottom. It takes more than one electron at once (negative U), and there the charge +3 lies 0.11 eV higher and +2 lies 0.02 eV higher. (+1/0) lies 1.00 eV above the valence-band top and 3.55 eV below the conduction-band bottom. No negative state was found to be stable in the gap.", "Counting from the valence-band top, the study from r²SCAN's energies, in the same gap, has (+4/+2) at 0.01 eV; (+2/+1) unsettled at 0.42 eV; (+1/0) at 1.25 eV. That study's energy at a charge of +1 isn't plain r²SCAN's, whose self-interaction tends to spread a carrier. The trapped hole's energy is taken from its orbital, as calculated in the same structure without that carrier.", "At a charge of 0, it has 4 Al at 2.19 Å, where N had 4 Al at 1.89 Å. At a charge of +1, with one unpaired electron and 43% of the atoms' spin on one P, it has 4 Al at 2.21 to 2.28 Å, where N had 4 Al at 1.89 Å. At a charge of +4, it has 2 N at 1.80 Å, where N had 4 Al at 1.89 Å (of which 4 Al are now 2.27 to 3.45 Å away), and lies 1.3 Å off the site.", "With self-interaction taken out, the study in r²SCAN traps a hole 1.25 eV from the valence-band top, at a charge of +1. Methods can differ by half an eV or more on such a carrier, even on one structure.", "That near the valence-band top, and at so high a charge, (+4/+1) may not lie in the gap at all, given the error of the correction for the cell's size.", "HSE06 often makes so wide a gap too narrow, by a few tenths of an eV or, in the widest, by over 2 eV, so levels may lie further from one edge or both than is given, and one just inside the true gap may be missed.", "The remaining notes are on the crystal's structure and ground state.", "The crystal lies 24 meV per atom above another structure of this formula, a measured one (COD 9008860) in space group P6_3mc."]}, "run_times": {"this_property": ["Our DFT code, r²SCAN single point (2 atoms, 432 k-points): 3 s on 4 vCPUs (Intel Xeon).", "Our DFT code, HSE06 single point with band energies (2 atoms, 6×6×6 k-mesh, bands at 1 k-point): 2 s on 16 vCPUs (Intel Xeon).", "Our DFT code, r²SCAN single point with band energies (2 atoms, 10×10×10 k-mesh, bands at 4 k-points): 6 s on 4 vCPUs (Intel Xeon).", "Our DFT code, r²SCAN DFPT Γ-point phonons, permittivity and Born charges with their ground state (2 atoms, 432 k-points, further k-points of its own for the field's response): 6 s on 4 vCPUs (Intel Xeon).", "pydefect, finite-size charge corrections, 35 runs: 2 to 5 s each on 4 vCPUs, summing to 92 s.", "Its runs, timed or not, include those on the perfect crystal, and the semilocal search for the defect's structures."]}}